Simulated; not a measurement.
{"formula": "Ho4Ir7Ge6", "space_group": "Im-3m", "property": "plasma frequency and Fermi velocity", "method": {"name": "r²SCAN", "program": "Our DFT code and BoltzTraP2 26.3.1", "known_error": "In our tests on 28 metals, its plasma frequencies missed the measured ones by 13% in the median and were mostly too high, most of all in the magnets Fe and FeSn, at 1.7 and 2.6 times the measured."}, "notes": ["BoltzTraP2 interpolated the bands from 35 irreducible k-points. The sums over the Fermi surface are at 300 K, without spin–orbit coupling. The plasma frequency is Drude's, unscreened. All electrons are taken to have one mean free path λ, which isn't calculated. Correlations that make electrons heavier are left out.", "The remaining notes are on the crystal's structure and ground state.", "Ho is calculated as trivalent, with its 4f electrons held in the core, so their moment and levels are left out. Its PAW file is pslibrary's, regenerated with an added f projector that was set by agreement with VASP.", "The ground state's values with spin–orbit coupling are our DFT code's without it, plus the changes that VASP finds in r²SCAN, since our DFT code can't add it with our PAW files that hold 4f electrons in the core."], "values": {"plasma_frequency_eV": 2.55, "rms_fermi_velocity_1e5_m_per_s": 3.78, "resistivity_times_mean_free_path_1e-16_ohm_m2": 30.7}, "structure": {"cell": {"a": 8.326}, "sites": [["Ho", "8c", 0.25, 0.25, 0.25], ["Ir", "2a", 0, 0, 0], ["Ir", "12d", 0.25, 0, 0.5], ["Ge", "12e", 0.3187, 0, 0]], "relaxed_in": "r²SCAN", "starting_structure": "a calculated one from the Materials Project"}, "ground_state": {"method": "r²SCAN", "program": "our DFT code", "energy_above_hull_meV_per_atom": 0, "magnetic_order_without_4f_moments": "none"}, "notes_on_the_results": {"notes": ["On their own k-mesh, these sums have 0.30 states per eV and atom at the Fermi level."]}, "run_times": {"this_property": ["Our DFT code, r²SCAN single point with band energies (17 atoms, 6×6×6 k-mesh, bands at 20 k-points): 25 s on 4 vCPUs (AMD EPYC).", "Our DFT code, r²SCAN single point with band energies, 2 runs (17 atoms, 6×6×6 k-mesh): 10 s (bands at 35 k-points) and 43 s (bands at 320 k-points) on 16 vCPUs (AMD EPYC).", "BoltzTraP2, band interpolation and Boltzmann transport, 2 runs (17 atoms, 6 bands): 3 s (20 irreducible k-points) and 3 s (35 irreducible k-points) on 4 vCPUs (AMD EPYC).", "Together these used 16 vCPU-minutes."]}}